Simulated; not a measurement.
{"series": "Core levels after adsorption of aldehydes and ketones on amorphous HfO₂ with 6.7 OH per nm²", "what_changes": "the groups on the carbonyl", "about": "These values are gathered from the members' own records, and the series may have further members that aren't given here. A pair of members is compared in the methods that have both. The methods disagree on it if two put it in opposite orders, each by more than any stated margin, and it's otherwise too close to tell if one is within that margin. Signs are counted likewise. A percentage is null where the mean size is within the margin. Agreement between methods doesn't show that they're right.", "quantities": [{"quantity": "O 1s binding energy from the clean face's vacuum level, in eV", "methods_and_checks": ["Plane-wave PAW DFT in VASP 6.6.1, as the difference of total energies with and without a core hole, corrected on a surface for the hole's periodic images. Each functional takes the same structure, which r²SCAN+rVV10 in our DFT code relaxed, mostly from a learned potential's proposal. Each element's binding energies are tied to one measured line, so the functionals' agreement on their size shows little, and it's their changes between members that test them. The runs have a frozen core, and on our test molecules r²SCAN's 2p shifts of Al, Si, P and S were on average 6 to 7% larger than all-electron PySCF's, by up to 0.6 eV, and some metals' were off by as large a share or more. A small shift whose initial- and final-state parts nearly cancel can be off by a larger one. A member with unlike atoms of an element gives the sort that its note names. Unless the quantity names an element, that atom can be of another element from one member to the next, as the one that binds comes first. Outside metals each face has its own zero, its vacuum level, so a change of binding energy between faces includes that of their potentials, and spectra wouldn't show it as it stands. Members can differ in their site and coverage, and their own records have the known errors."], "members": [{"member": "HCHO", "note": "1s of O in HCHO, bonded to C, and to Hf of the surface; its sort is unchecked against measurements", "r²SCAN": 536.08, "HSE06": 536.09, "PBEsol": 536.17}, {"member": "MeCHO", "note": "1s of O in MeCHO, bonded to C, and to 2 Hf of the surface; its sort is unchecked against measurements", "r²SCAN": 535.92, "HSE06": 535.93, "PBEsol": 536.02}, {"member": "acetone", "note": "1s of O in acetone, bonded to C, and to 2 Hf of the surface; its sort is unchecked against measurements", "r²SCAN": 535.8, "HSE06": 535.8, "PBEsol": 535.89}, {"member": "butanal", "note": "1s of O in butanal, bonded to C, and to 2 Hf of the surface; its sort is unchecked against measurements", "r²SCAN": 535.89, "HSE06": 535.89, "PBEsol": 535.98}, {"member": "benzaldehyde", "note": "1s of O in benzaldehyde, bonded to C, and to Hf of the surface; its sort is unchecked against measurements", "r²SCAN": 537.11, "HSE06": 537.12, "PBEsol": 537.1}], "agreement": {"margin": 0.1, "all methods": {"on_each_member's_sign": {"agree": 5, "disagree": 0}, "on_each_pair's_order": {"agree": 8, "disagree": 0, "too_close_to_tell": 2}}, "HSE06 against r²SCAN": {"on_each_member's_sign": {"agree": 5, "disagree": 0}, "on_each_pair's_order": {"agree": 8, "disagree": 0, "too_close_to_tell": 2}, "mean_difference": 0.006, "mean_absolute_difference_as_percent_of_the_mean_size": 0.0, "mean_absolute_difference_in_changes_between_members_as_percent_of_their_mean_size": 1.1}, "PBEsol against r²SCAN": {"on_each_member's_sign": {"agree": 5, "disagree": 0}, "on_each_pair's_order": {"agree": 8, "disagree": 0, "too_close_to_tell": 2}, "mean_difference": 0.072, "mean_absolute_difference_as_percent_of_the_mean_size": 0.0, "mean_absolute_difference_in_changes_between_members_as_percent_of_their_mean_size": 7.8}}}, {"quantity": "shift of the named atom's line from the free molecule's, in eV", "methods_and_checks": ["Plane-wave PAW DFT in VASP 6.6.1, as the difference of total energies with and without a core hole, corrected on a surface for the hole's periodic images. Each functional takes the same structure, which r²SCAN+rVV10 in our DFT code relaxed, mostly from a learned potential's proposal. Each element's binding energies are tied to one measured line, so the functionals' agreement on their size shows little, and it's their changes between members that test them. The runs have a frozen core, and on our test molecules r²SCAN's 2p shifts of Al, Si, P and S were on average 6 to 7% larger than all-electron PySCF's, by up to 0.6 eV, and some metals' were off by as large a share or more. A small shift whose initial- and final-state parts nearly cancel can be off by a larger one. A member with unlike atoms of an element gives the sort that its note names. Unless the quantity names an element, that atom can be of another element from one member to the next, as the one that binds comes first. Outside metals each face has its own zero, its vacuum level, so a change of binding energy between faces includes that of their potentials, and spectra wouldn't show it as it stands. Members can differ in their site and coverage, and their own records have the known errors."], "members": [{"member": "HCHO", "note": "1s of O in HCHO, bonded to C, and to Hf of the surface; counted from free HCHO's O bonded to C; its sort is unchecked against measurements", "r²SCAN": -3.37, "HSE06": -3.34, "PBEsol": -3.44}, {"member": "MeCHO", "note": "1s of O in MeCHO, bonded to C, and to 2 Hf of the surface; counted from free MeCHO's O bonded to C; its sort is unchecked against measurements", "r²SCAN": -2.53, "HSE06": -2.53, "PBEsol": -2.54}, {"member": "acetone", "note": "1s of O in acetone, bonded to C, and to 2 Hf of the surface; counted from free acetone's O bonded to C; its sort is unchecked against measurements", "r²SCAN": -1.98, "HSE06": -1.99, "PBEsol": -1.99}, {"member": "butanal", "note": "1s of O in butanal, bonded to C, and to 2 Hf of the surface; counted from free butanal's O bonded to C; its sort is unchecked against measurements", "r²SCAN": -2.31, "HSE06": -2.31, "PBEsol": -2.31}, {"member": "benzaldehyde", "note": "1s of O in benzaldehyde, bonded to C, and to Hf of the surface; counted from free benzaldehyde's O bonded to C; its sort is unchecked against measurements", "r²SCAN": -0.29, "HSE06": -0.28, "PBEsol": -0.4}], "agreement": {"margin": 0.1, "all methods": {"on_each_member's_sign": {"agree": 5, "disagree": 0}, "on_each_pair's_order": {"agree": 10, "disagree": 0}}, "HSE06 against r²SCAN": {"on_each_member's_sign": {"agree": 5, "disagree": 0}, "on_each_pair's_order": {"agree": 10, "disagree": 0}, "mean_difference": 0.006, "mean_absolute_difference_as_percent_of_the_mean_size": 0.5, "mean_absolute_difference_in_changes_between_members_as_percent_of_their_mean_size": 1.3}, "PBEsol against r²SCAN": {"on_each_member's_sign": {"agree": 5, "disagree": 0}, "on_each_pair's_order": {"agree": 10, "disagree": 0}, "mean_difference": -0.04, "mean_absolute_difference_as_percent_of_the_mean_size": 1.9, "mean_absolute_difference_in_changes_between_members_as_percent_of_their_mean_size": 4.2}}}, {"quantity": "C 1s binding energy from the clean face's vacuum level, in eV", "methods_and_checks": ["Plane-wave PAW DFT in VASP 6.6.1, as the difference of total energies with and without a core hole, corrected on a surface for the hole's periodic images. Each functional takes the same structure, which r²SCAN+rVV10 in our DFT code relaxed, mostly from a learned potential's proposal. Each element's binding energies are tied to one measured line, so the functionals' agreement on their size shows little, and it's their changes between members that test them. The runs have a frozen core, and on our test molecules r²SCAN's 2p shifts of Al, Si, P and S were on average 6 to 7% larger than all-electron PySCF's, by up to 0.6 eV, and some metals' were off by as large a share or more. A small shift whose initial- and final-state parts nearly cancel can be off by a larger one. A member with unlike atoms of an element gives the sort that its note names. Unless the quantity names an element, that atom can be of another element from one member to the next, as the one that binds comes first. Outside metals each face has its own zero, its vacuum level, so a change of binding energy between faces includes that of their potentials, and spectra wouldn't show it as it stands. Members can differ in their site and coverage, and their own records have the known errors."], "members": [{"member": "HCHO", "note": "1s of C in HCHO, bonded to 2 H and O, and to O of the surface; its sort is unchecked against measurements", "r²SCAN": 293.09, "HSE06": 293.21, "PBEsol": 292.96}, {"member": "MeCHO", "note": "1s of C in MeCHO, bonded to H, O and C, and to O of the surface; its sort is unchecked against measurements", "r²SCAN": 292.4, "HSE06": 292.5, "PBEsol": 292.32}, {"member": "acetone", "note": "1s of C in acetone, bonded to O and 2 C, and to O of the surface; its sort is unchecked against measurements", "r²SCAN": 292.54, "HSE06": 292.67, "PBEsol": 292.52}, {"member": "butanal", "note": "1s of C in butanal, bonded to H, O and C, and to O of the surface; its sort is unchecked against measurements", "r²SCAN": 292.31, "HSE06": 292.44, "PBEsol": 292.24}, {"member": "benzaldehyde", "note": "1s of C in benzaldehyde, bonded to H, O and C; its own record has a doubt; its sort is unchecked against measurements. Its energy was slow to settle, probably as electrons drifted into a level that the hole pulls down, so every functional's value may include some or all of that transfer. Its values, but for PBEsol's, are from a second start, which stops sooner, with less transfer of electrons, and where a transfer is real the first may be the better.", "HSE06": 292.34, "PBEsol": 291.82}]}, {"quantity": "shift from the substrate's own line, of a surface atom that the species has changed, in eV", "methods_and_checks": ["Plane-wave PAW DFT in VASP 6.6.1, as the difference of total energies with and without a core hole, corrected on a surface for the hole's periodic images. Each functional takes the same structure, which r²SCAN+rVV10 in our DFT code relaxed, mostly from a learned potential's proposal. Each element's binding energies are tied to one measured line, so the functionals' agreement on their size shows little, and it's their changes between members that test them. The runs have a frozen core, and on our test molecules r²SCAN's 2p shifts of Al, Si, P and S were on average 6 to 7% larger than all-electron PySCF's, by up to 0.6 eV, and some metals' were off by as large a share or more. A small shift whose initial- and final-state parts nearly cancel can be off by a larger one. A member with unlike atoms of an element gives the sort that its note names. Unless the quantity names an element, that atom can be of another element from one member to the next, as the one that binds comes first. Outside metals each face has its own zero, its vacuum level, so a change of binding energy between faces includes that of their potentials, and spectra wouldn't show it as it stands. Members can differ in their site and coverage, and their own records have the known errors."], "members": [{"member": "HCHO", "note": "4f7/2 of surface Hf bonded to 6 O, and to O of the species; its sort is unchecked against measurements", "r²SCAN": 0.89, "HSE06": 0.95, "PBEsol": 0.82}, {"member": "MeCHO", "note": "4f7/2 of surface Hf bonded to 6 O, and to O of the species; its sort is unchecked against measurements", "r²SCAN": 0.43, "HSE06": 0.46, "PBEsol": 0.38}, {"member": "acetone", "note": "4f7/2 of surface Hf bonded to 6 O, and to O of the species; its sort is unchecked against measurements", "r²SCAN": 0.39, "HSE06": 0.43, "PBEsol": 0.35}, {"member": "butanal", "note": "4f7/2 of surface Hf bonded to 6 O, and to O of the species; its sort is unchecked against measurements", "r²SCAN": 0.47, "HSE06": 0.51, "PBEsol": 0.42}, {"member": "benzaldehyde", "note": "4f7/2 of surface Hf bonded to 6 O, and to O of the species; its sort is unchecked against measurements", "r²SCAN": 0.27, "HSE06": 0.29, "PBEsol": 0.25}], "agreement": {"margin": 0.1, "all methods": {"on_each_member's_sign": {"agree": 5, "disagree": 0}, "on_each_pair's_order": {"agree": 6, "disagree": 0, "too_close_to_tell": 4}}, "HSE06 against r²SCAN": {"on_each_member's_sign": {"agree": 5, "disagree": 0}, "on_each_pair's_order": {"agree": 7, "disagree": 0, "too_close_to_tell": 3}, "mean_difference": 0.038, "mean_absolute_difference_as_percent_of_the_mean_size": 7.8, "mean_absolute_difference_in_changes_between_members_as_percent_of_their_mean_size": 6.8}, "PBEsol against r²SCAN": {"on_each_member's_sign": {"agree": 5, "disagree": 0}, "on_each_pair's_order": {"agree": 6, "disagree": 0, "too_close_to_tell": 4}, "mean_difference": -0.046, "mean_absolute_difference_as_percent_of_the_mean_size": 9.4, "mean_absolute_difference_in_changes_between_members_as_percent_of_their_mean_size": 8.3}}}]}